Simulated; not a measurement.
{"formula": "Cu2Ge(PO4)2(OH)2·4H2O", "space_group": "P2_1/c", "property": "magnetic ground state among collinear orders", "method": {"name": "r²SCAN+U (U = 3 eV on Cu)", "program": "dft", "known_error": "It can choose the wrong order, or give one to a crystal that really has none, and on three antiferromagnets of divalent Cu in our tests, r²SCAN with a U made the strongest coupling 1.3 to 1.9 times the measured one. Its competing phases and elements may have used any of our builds. Put on one zero, their energies agreed within 0.13 meV per atom in nine of ten, but about one magnetic run in fifty ended in another state."}, "notes": ["The moments are spins alone, and a site's is that within a sphere whose radius is about 0.4 of its atom's shortest bond.", "A label such as O6 counts that element's sites, in the structure's order.", "In our tests on ten oxides and oxychlorides of divalent Cu, the gap in r²SCAN with a U missed measured ones by 0.4 eV on average, and was from 1.0 too narrow to 0.4 too wide."], "caution": "Some of these results are doubtful; see the notes after them.", "structure": {"cell": {"a": 5.094, "b": 8.428, "c": 13.289, "beta": 111.03}, "sites": [["Cu", "4e", 0.0288, 0.0515, 0.2664], ["Ge", "2a", 0, 0, 0], ["H", "4e", 0.0068, 0.1288, 0.4417], ["H", "4e", 0.2605, 0.7363, 0.8854], ["H", "4e", 0.2979, 0.5814, 0.1287], ["H", "4e", 0.3527, 0.0406, 0.1685], ["H", "4e", 0.4472, 0.7017, 0.8189], ["P", "4e", 0.4003, 0.1743, 0.9018], ["O", "4e", 0.0991, 0.5497, 0.1105], ["O", "4e", 0.1505, 0.0654, 0.1426], ["O", "4e", 0.1995, 0.1687, 0.9659], ["O", "4e", 0.255, 0.6961, 0.8158], ["O", "4e", 0.2953, 0.6498, 0.5167], ["O", "4e", 0.3336, 0.0451, 0.8158], ["O", "4e", 0.382, 0.1584, 0.3549]], "relaxed_in": "r²SCAN+U (U = 3 eV on Cu)", "starting_structure": "a calculated one from the Materials Project"}, "values": {"magnetic_order": "antiferromagnetic", "kind_of_order_is_decided_in_this_method": false, "net_moment_μB_per_formula_unit": 0.0, "site_moments_μB": {"Cu": [0.77, -0.77], "O6": [0.04, -0.04], "O7": [0.04, -0.04]}, "list_of_orders": [{"order": "spins opposed in all of the Cu–Cu pairs at 4.24 Å, all at 5.09 Å and all at 6.38 Å", "energy_meV_per_magnetic_atom": -0.6}, {"order": "the ground state's order (spins opposed in all of the Cu–Cu pairs at 4.24 Å, none at 5.09 Å and all at 6.38 Å)", "energy_meV_per_magnetic_atom": -0.5}, {"order": "spins opposed in all of the Cu–Cu pairs at 4.24 Å, all at 5.09 Å and none at 6.38 Å", "energy_meV_per_magnetic_atom": -0.4}, {"order": "spins opposed in half of the Cu–Cu pairs at 4.24 Å, all at 5.09 Å and all at 6.38 Å", "energy_meV_per_magnetic_atom": -0.4}, {"order": "parallel spins", "energy_meV_per_magnetic_atom": 0}]}, "ground_state": {"method": "r²SCAN+U", "program": "dft", "energy_above_hull_meV_per_atom": 0}, "notes_on_the_results": {"notes": ["By their coarse meshes of k-points, the list's energies can be several meV off.", "The lowest orders that were compared lie within 1 meV per magnetic atom of each other, so in this method the crystal would order only below about 10 K, if at all, unless other pairs of spins couple more strongly.", "The magnetic order is undecided, since the lowest states are too close to rank with confidence. One of them has a net moment of 1.0 μB per formula unit, and the values are for another. Spins are opposed in all of the Cu–Cu pairs at 4.24 Å and in none at 5.09 Å. The spins form alternating (1 1 −1) layers, 2.1 to 2.3 Å apart.", "This is the lowest state found from 15 collinear starts. The list's distances and energies, per Cu, are from rougher runs with fewer k-points, on the structure relaxed from parallel spins. With the full k-points, and relaxed only where that promised a gain, this state lies 0.5 meV per Cu below parallel spins. Relaxing this order promised next to no gain, so its structure is the one to which the parallel start relaxed. The order that is lowest in the list has no final run to set against this one, so the pattern of the opposed spins is in doubt. The gap depends on the order: in r²SCAN+U and on the same k-points, another state, with a net moment of 1.0 μB per formula unit, has a gap that is 0.10 eV narrower. In the rougher runs, an opposed order at −0.6 meV per Cu has a gap in r²SCAN+U that is 0.25 eV wider than parallel spins'. The list leaves out further states, from −0.3 up.", "The electrons with a U may settle in several states, and this is the lowest that a search found in this cell."]}}